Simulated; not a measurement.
{"formula": "Mg3RhIn4", "space_group": "I4/mmm", "property": "relaxed structure and formation energy", "method": {"name": "r²SCAN", "program": "dft", "known_error": "On alloys and other crystals with few anions or none in our tests, it missed measured formation enthalpies by 0.05 eV per atom and volumes by 1.5% on average. Its competing phases and elements may have used any of our builds. Put on one zero, their energies agreed within 0.13 meV per atom in nine of ten, but about one magnetic run in fifty ended in another state."}, "notes": ["A learned potential took the relaxation's first steps, and DFT finished it. No distortion of lower symmetry was looked for, except any that an order of spins or orbitals brings, so the crystal may be unstable against one.", "The hull is built from a list of measured and predicted phases of these elements, in the same method. Most of those were relaxed by a learned potential and then loosely by DFT, which in a few left the potential's cell as it was.", "In our tests the cohesive energies of 22 transition metals missed by 0.4 eV per atom on average, and a compound carries its elements' errors in proportion.", "The states at the Fermi level are averaged over about 0.1 eV.", "A label such as Mg1 counts that element's sites, in the structure's order.", "The formation energy is relative to hcp Mg, fcc Rh and tetragonal In.", "Our list of phases has no other structure of this formula, so none was compared."], "structure": {"cell": {"a": 4.33, "c": 17.362}, "sites": [["Mg", "2a", 0, 0, 0], ["Mg", "4e", 0, 0, 0.2462], ["Rh", "2b", 0, 0, 0.5], ["In", "8g", 0, 0.5, 0.1162]], "relaxed_in": "r²SCAN", "before_relaxation": {"source": "a calculated one from the Alexandria database", "space_group": "I4/mmm", "cell": {"a": 4.374, "c": 17.512}, "sites": [["Mg", "2a", 0, 0, 0], ["Mg", "4e", 0, 0, 0.2465], ["Rh", "2b", 0, 0, 0.5], ["In", "8g", 0, 0.5, 0.1165]]}}, "values": {"formation_energy_eV_per_atom": -0.19, "energy_above_hull_meV_per_atom": 97, "cohesive_energy_eV_per_atom": 2.71, "band_gap_eV": 0.0, "states_at_fermi_level_per_eV_per_atom": 0.37, "unenhanced_sommerfeld_coefficient_mJ_per_K2_per_mol_of_atoms": 0.87, "density_g_per_cm3": 6.48, "volume_Å3_per_atom": 20.34, "magnetic_order": "none", "dimensions_of_bonding": 3, "is_polar": false, "nearest_neighbours_Å": {"Mg–In": 2.96, "Rh–In": 2.96, "Mg–Mg": 3.06}, "neighbours": {"Mg1": "8 In at 2.96 Å and 4 Rh at 3.06 Å [cuboctahedron]", "Mg2": "4 Mg at 3.06 Å and 8 In (4 at 3.13 and 4 at 3.22 Å) [cuboctahedron]", "Rh": "8 In at 2.96 Å and 4 Mg at 3.06 Å [cuboctahedron]", "In": "6 Mg (2 at 2.96, 2 at 3.13 and 2 at 3.22 Å), 2 Rh at 2.96 Å and 4 In at 3.06 Å [cuboctahedron]"}, "lowest_mixture_of_other_formulas": [{"formula": "Mg2RhIn3", "space_group": "Pmma", "share_of_atoms": 0.75, "formation_energy_eV_per_atom": -0.337, "structure_is_by_analogy": true}, {"formula": "MgIn", "space_group": "P4/mmm", "share_of_atoms": 0.25, "formation_energy_eV_per_atom": -0.136, "structure_is_from": "the Materials Project"}], "energy_above_that_mixture_meV_per_atom": 97}, "notes_on_the_results": {"notes": ["No lower state came from starting with parallel or opposed spins."]}, "run_times": {"relaxation_and_ground_state": ["The learned potential PET-MAD, first guess at the structure, which DFT may not use (8 atoms): 9 s on 4 vCPUs (AMD EPYC).", "r²SCAN single point, 7 runs: from 4 s (8 atoms, 64 k-points, spin-polarised) to 21 s (16 atoms, 100 k-points, spin-polarised, light settings) on 4 vCPUs, summing to 93 s.", "r²SCAN single point, 2 runs (16 atoms, 100 k-points, spin-polarised, light settings): 12 to 14 s each on 16 vCPUs (Intel Xeon).", "r²SCAN relaxation (8 atoms, 243 k-points, 7 steps): 24 s on 4 vCPUs (Intel Xeon).", "r²SCAN relaxation (8 atoms, 512 k-points, 4 steps): 8 s on 16 vCPUs (Intel Xeon).", "r²SCAN single point with band energies (8 atoms, 400 k-points, bands at 157 k-points): 12 s on 16 vCPUs (Intel Xeon).", "Together these used 21 vCPU-minutes."]}}